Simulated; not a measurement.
{"formula": "Ba2Sr3Ga4", "space_group": "P2_1/c", "property": "orbital make-up of the electronic states", "method": {"name": "r²SCAN, with Löwdin's projections of the states", "program": "our DFT code", "known_error": "In our tests on 61 crystals, our DFT code and VASP agreed within 0.05 eV on a centre and 1 point on a share nine times in ten, but another choice of orbitals often changes a share by 10 to 60% of itself, and typically moves a centre by 0.1 eV, or by 0.3 for an early metal's d and 0.7 for a metal's p."}, "notes": ["Our DFT code projects the states on free atoms' orbitals, made orthogonal by Löwdin's method, and our own script averages over energy, so counts and shares are approximate.", "A shell's centre is the mean energy of the middle 80% of its filled states, over all its element's atoms, and its marks are the means around their 10% and 90% points. Its count includes its share of the bonds, so a formally empty shell has one too.", "Energies are from the Fermi level, and states are counted down to −17 eV. A shell may have gaps between its marks, so its centre is a mean and needn't be a level. Weight in a distant band can pull a mark far out, and the centre too.", "Densities of states are of both spins, and are converged to about 5%, except beside narrow peaks and in dips. Those at the Fermi level are averaged over about 0.1 eV, so beside a steep edge they take in its tail.", "The rest of the states lies in shells that aren't named, such as most elements' outer s, or in no orbital, as between the atoms. Most metals' empty p shells aren't projected on, so their neighbours' counts and shares take in part of that weight.", "The empty d shells of Ba and Sr are projected on for the shares, and not for the counts.", "The d shells of Ba and Sr are wide enough to take in part of the neighbours' states, so their weight at the Fermi level can be too high.", "These states are calculated without spin–orbit coupling, which would split Ba 5p."], "values": {"filled_shells": {"Ba 5p": {"electrons_per_atom": 6.0, "centre_eV": -14.13, "lower_mark_eV": -14.3, "upper_mark_eV": -14.0}, "Ga 4s": {"electrons_per_atom": 1.5, "centre_eV": -5.75, "lower_mark_eV": -7.1, "upper_mark_eV": -3.5}, "Ga 4p": {"electrons_per_atom": 3.0, "centre_eV": -1.22, "lower_mark_eV": -4.2, "upper_mark_eV": -0.3}}, "states_at_the_fermi_level_per_eV_per_atom": 0.64, "mean_states_per_eV_per_atom_in_ranges_from_the_fermi_level": {"−1.5 to 0 eV": 0.77, "−0.3 to 0 eV": 0.56, "0 to 0.3 eV": 0.87, "0 to 1.5 eV": 0.73}, "shares_at_the_fermi_level_percent": {"Ga 4p": 43, "Ba 5d": 25, "Sr 4d": 24, "the rest": 8}, "states_at_the_fermi_level_per_eV_per_atom_of_its_element": {"Ba 5d": 0.71, "Sr 4d": 0.45, "Ga 4s": 0.007, "Ga 4p": 0.62}}, "structure": {"cell": {"a": 8.686, "b": 8.67, "c": 8.928, "beta": 103.61}, "sites": [["Ba", "4e", 0.2904, 0.1839, 0.3688], ["Sr", "2a", 0, 0, 0], ["Sr", "4e", 0.2604, 0.6863, 0.2468], ["Ga", "4e", 0.0031, 0.5989, 0.9046], ["Ga", "4e", 0.4124, 0.5241, 0.5853]], "relaxed_in": "r²SCAN", "starting_structure": "a calculated one from the Alexandria database"}, "ground_state": {"method": "r²SCAN", "program": "our DFT code", "energy_above_hull_meV_per_atom": 37, "magnetic_order": "none"}, "notes_on_the_results": {"notes": ["Within 1.5 eV of the Fermi level the density of states, per eV and atom and averaged over about 0.1 eV, is highest (1.46) at −0.55 eV. It stays above half of that from −0.93 to −0.38 eV. Within 1.5 eV of the Fermi level it is lowest (0.16) at +0.95 eV."]}, "run_times": {"this_property": ["Our DFT code, r²SCAN single point with density of states, 2 runs (18 atoms, 80 k-points, 8×8×8 k-mesh for the density of states): 2.2 to 3.4 min each on 16 vCPUs.", "Of these, the runs added for the analysis of the shells (methods run: r²SCAN) used 35 vCPU-minutes.", "Of these, the runs added for the analysis of the Fermi level (methods run: r²SCAN) used 54 vCPU-minutes.", "A calculation may also rest on runs that weren't added for it."]}}